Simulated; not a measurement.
{"formula": "Li3FeO4", "space_group": "P2/c", "property": "relaxed structure and formation energy", "method": {"name": "r²SCAN+U (U = 2.5 eV on Fe)", "program": "dft", "known_error": "On oxides and halides with a U in our tests, it missed measured formation enthalpies by 0.03 eV per atom and volumes by 1% on average. Its competing phases and elements may have used any of our builds. Put on one zero, their energies agreed within 0.13 meV per atom in nine of ten, but about one magnetic run in fifty ended in another state."}, "notes": ["A learned potential took the relaxation's first steps, and DFT finished it. No distortion of lower symmetry was looked for, except any that an order of spins or orbitals brings, so the crystal may be unstable against one.", "The hull is built from a list of measured and predicted phases of these elements, in the same method. Most of those were relaxed by a learned potential and then loosely by DFT, which in a few left the potential's cell as it was.", "The energies of the metals with a U, and of O₂, F₂ and Cl₂, each have a shift that is fitted to measured formation enthalpies.", "A label such as Li1 counts that element's sites, in the structure's order.", "The formation energy is relative to bcc Li, Fe's fitted energy and O₂'s fitted energy.", "In our tests on oxides, the gap in r²SCAN with a U missed measured ones by 0.5 eV on average, and was about as often too wide as too narrow.", "r²SCAN+U can choose the wrong magnetic order, or give one to a crystal that really has none."], "values": {"formation_energy_eV_per_atom": -1.812, "energy_above_hull_meV_per_atom": 0, "band_gap_eV": 1.58, "gap_is_direct": false, "least_direct_gap_eV": 1.63, "density_g_per_cm3": 3.57, "volume_Å3_per_atom": 8.17, "magnetic_order": "antiferromagnetic", "kind_of_order_is_decided_in_this_method": true, "net_moment_μB_per_formula_unit": 0.0, "dimensions_of_bonding": 3, "is_polar": false, "nearest_neighbours_Å": {"Fe–O": 1.78, "Li–O": 1.98}, "neighbours": {"Li1": "6 O (2 at 1.98, 2 at 2.16 and 2 at 2.17 Å) [LiO₆ octahedron, angles 79 to 95°]", "Li2": "6 O (2 at 1.98, 2 at 2.03 and 2 at 2.20 Å) [LiO₆ octahedron, uneven bonds, angles 80 to 101°]", "Li3": "6 O (2 at 2.00, 2 at 2.06 and 2 at 2.10 Å) [LiO₆ octahedron, angles 81 to 99°]", "Fe": "6 O (2 at 1.78, 2 at 1.87 and 2 at 1.95 Å) [FeO₆ octahedron, angles 80 to 95°]", "O1": "1 Fe at 1.78 Å and 5 Li at 1.98 to 2.16 Å", "O2": "2 Fe at 1.87 and 1.95 Å and 4 Li at 2.03 to 2.20 Å"}, "shortest_distances_of_other_pairs_Å": {"Li–Fe": 2.74, "Li–Li": 2.78, "Fe–Fe": 2.92}, "lowest_mixture_of_other_formulas": [{"formula": "Li2FeO3", "space_group": "P-1", "share_of_atoms": 0.75, "formation_energy_eV_per_atom": -1.86, "structure_is_from": "the Materials Project"}, {"formula": "Li2O2", "space_group": "P6_3/mmc", "share_of_atoms": 0.25, "formation_energy_eV_per_atom": -1.602, "structure_is_from": "the Materials Project"}], "energy_above_that_mixture_meV_per_atom": -17}, "structure": {"cell": {"a": 4.996, "b": 5.715, "c": 4.882, "beta": 110.26}, "sites": [["Li", "2e", 0, 0.1182, 0.25], ["Li", "2e", 0, 0.6318, 0.25], ["Li", "2f", 0.5, 0.8816, 0.25], ["Fe", "2f", 0.5, 0.3605, 0.25], ["O", "4g", 0.2625, 0.1486, 0.0284], ["O", "4g", 0.2833, 0.3921, 0.4916]], "relaxed_in": "r²SCAN+U (U = 2.5 eV on Fe)", "before_relaxation": {"source": "a calculated one from the Open Quantum Materials Database", "space_group": "P2/c", "cell": {"a": 4.981, "b": 5.705, "c": 4.888, "beta": 110.29}, "sites": [["Li", "2e", 0, 0.1143, 0.25], ["Li", "2e", 0, 0.6297, 0.25], ["Li", "2f", 0.5, 0.8806, 0.25], ["Fe", "2f", 0.5, 0.3605, 0.25], ["O", "4g", 0.2605, 0.1468, 0.0256], ["O", "4g", 0.2799, 0.3902, 0.493]]}}, "notes_on_the_results": {"notes": ["Through its 6 O, Li1 shares edges with 10 Li and 2 Fe, and corners with 2 Li (Li–O–Li 168°) and 4 Fe. Through its 6 O, Li2 shares edges with 8 Li and 4 Fe, and corners with 4 Li (Li–O–Li 168 to 169°) and 2 Fe. Through its 6 O, Li3 shares edges with 8 Li and 4 Fe, and corners with 6 Li (Li–O–Li 168 to 169°). Through its 6 O, Fe shares edges with 10 Li and 2 Fe, and corners with 6 Li.", "Another structure of this formula, one from the Materials Project in space group I-43m, lies 15 meV per atom above the crystal.", "The relaxed crystal is itself among the listed phases, one built by analogy with a form of Na₃FeO₄.", "Occupations of the d shells' natural orbitals, out of 1 for each spin, with U = 2.5 eV on Fe: Fe, majority 1.00 × 3, 0.67 × 2 and minority 0.44, 0.42, 0.24 × 2, 0.23.", "The band gap is indirect, from Γ to a point near k = (0.26, 0.02, −0.39). The least direct gap lies at a point near k = (0.32, 0, −0.36). Here k is in the reciprocal axes of the conventional cell."]}, "run_times": {"relaxation_and_ground_state": ["The learned potential PET-OMat, first guess at the structure, which DFT may not use (16 atoms): 9 s on 4 vCPUs (AMD EPYC).", "r²SCAN+U single point, 8 runs (16 atoms): from 8 s (72 k-points, light settings) to 25 s (72 k-points, spin-polarised, light settings) on 4 vCPUs (Intel Xeon), summing to 2.5 min.", "r²SCAN+U single point, 18 runs (spin-polarised): from 7 s (32 atoms, 32 k-points, light settings) to 30 s (16 atoms, 300 k-points) on 16 vCPUs, summing to 3.5 min.", "r²SCAN+U relaxation, 2 runs (16 atoms, 72 k-points, spin-polarised): 13 s (7 steps) and 13 s (6 steps) on 16 vCPUs (Intel Xeon).", "r²SCAN+U single point with band energies, 3 runs (16 atoms, 300 k-points, spin-polarised): from 32 s (bands at 27 k-points) to 57 s (bands at 67 k-points) on 16 vCPUs (Intel Xeon), summing to 2.0 min.", "Together these used 1.8 vCPU-hours."]}}